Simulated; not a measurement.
{"film": "amorphous In–Ga–Zn oxide (In:Ga:Zn = 2:1:1)", "defect": "one added H", "series": "Added H atoms in amorphous In–Ga–Zn oxide (In:Ga:Zn = 2:1:1), from site to site", "method": "Plane-wave PAW DFT in our DFT code, at the one k-point (¼, ¼, ¼) and at the film's own fixed lattice. r²SCAN found the structures, with the middle of a smooth cutoff at 330 eV in the searches and then at 540 eV. HSE06, DD-PBE0 and HISS are single points at those structures, at 510 eV. DD-PBE0 has 1/ε∞ = 0.267 of exact exchange, by the film's calculated ε∞, and HISS is a double range-separated hybrid. An even number of electrons was relaxed without spin, and then tested for a lower magnetic state in r²SCAN, but in the hybrids only at saddles with a narrow gap. \"HSE06, relaxed\" is no single point, but has each structure converged again in HSE06. At each charge DFT relaxed starting structures about the site, and for a full shell that stayed there a learned potential proposed more. The lowest form at the site was taken, which needn't be the lowest in the cell. Where hops were searched, it then settled, step by step, into any lower minimum that it reaches with its electrons kept, either over less than 0.2 eV or, if that minimum is no hop away, by a way no higher than its lowest hop. Values are for the settled form unless they say otherwise. H was searched throughout one sphere, of radius 3.5 Å about an O, so its forms lie at different places. At +1 it's a hydroxyl. At −1 it was searched as H⁻ on metal, and separately as a hydroxyl beside two electrons that metals trap within 4.2 Å of the H, and a level takes the lower of those in each method unless it says otherwise. That second search mostly began by drawing two metals together as the O between them made way. It had no learned potential, hops or settling, so how fast its form arises is unknown, and charge 0 wasn't started from it. A hop moves an O or H by over 1.5 Å to another site, or changes what an H is bonded to. It keeps any trapped electrons at every minimum and saddle on its way, and in r²SCAN has a barrier back of at least 0.15 eV. Its barrier is r²SCAN's highest saddle over the start, with no zero-point energy or correction for images. Where it has several, those within 0.1 eV of that one were tested too, and some lower ones, as where its prefactor is large. Its rate adds the waiting time over any of them that lengthens the wait by a quarter or more in some method. An untested one may still be the slowest. A rate is along that one way, and counts no time in any minimum but the start. A hop's end may fall further. A single hop may be undone, so these aren't the activation energies of diffusion. Climbing-image nudged elastic bands (NEBs) ran towards the likeliest neighbouring minima. A saddle was sought at each hump, and any that converged was relaxed down both sides, until saddles, or NEBs with no hump, joined the two ends, or a few rounds had run. The lowest hops found are given, with each sort of end in turn. Rates are from harmonic transition-state theory with quantum modes and no thermal expansion, times Skodje and Truhlar's tunnelling factor for a parabolic barrier. A prefactor is one saddle's rate divided by exp(−barrier/kT), so it includes the zero-point energy, which the barrier leaves out. Every method's rate has r²SCAN's prefactor, in which any other mode within 15 cm⁻¹ of zero counts as 15. The modes are the whole cell's, at the lower cutoff. Structures and charges are r²SCAN's. In, Ga and Zn count as bonded to O within 2.65, 2.35 and 2.5 Å, and to H within 2.45, 2.2 and 2.25. A bond to O is broken or made if it passes that by 0.15 Å on both sides. Coordinates are in Å from the O, the vacant site, the H or the middle of two H.", "film's_making": "The film is modelled by 8 cubic, periodic and stoichiometric cells of 171 atoms, with no surface and no hydrogen of their own. A learned potential cooled each from a melt, at 10 K/ps from 1,900 to 700 K, at no pressure. r²SCAN relaxed the cells to zero pressure, though a cube keeps a shear stress of about 1 GPa, and aged them: it put a vacancy (neutral, and +2) or a proton at each O, or a hydride beside each metal atom, relaxed, undid that and relaxed again, and kept any form that was over 0.04 eV lower with no O–O or metal–metal bond. A wider search can still find lower ones. A sputtered or ALD film isn't made so, and its structure may differ.", "known_errors": "At 34 sites r²SCAN's search was repeated with twice the effort and another seed. Of their 50 lowest barriers, 37 stayed within 0.05 eV. The rest moved by a median of 24%, and three several-fold, mostly as the defect began in another form. At the full cutoff and with opposite finite differences, 12 hops' r²SCAN prefactors moved by 0.08 of a decade (root mean square; 20%), but the harmonic approximation itself wasn't tested. Converged again in cells eight times as large, in r²SCAN at the lower cutoff, 61 barriers moved by 0.10 eV (root mean square; 12% of their mean), and most where the defect rearranges the film widely. Nine more had saddles whose filled level lay over r²SCAN's conduction edge or within 0.3 eV of it, and at least four of those ionised. Even with their electrons kept at the defect, the nine fell by 25% on average (17% in HSE06 at those structures), and two by over 75%. At the same structures, 31 r²SCAN barriers differed in VASP by 0.05 eV (root mean square; 6%). Against the RPA at the same structures, 36 barriers of defects with H were on average 12% lower in r²SCAN, and 7 to 8% in HSE06 and DD-PBE0, while HISS's scattered by 12%. For 24 of bare vacancies, the root mean square difference was 5% in HSE06 and DD-PBE0, 10% in r²SCAN and 14% in HISS. ", "lab_check": "We found no measurement of single hops in a film, or of H⁻'s, so only H⁺'s long-range diffusion was tested. For H⁺ in crystalline In₂O₃, HSE06's diffusivity at 450 °C was 6 times the measured one, within our bar of 30 times, but its activation energy was 44% (0.21 eV) too high, which misses our bar of 25%. In amorphous InGaZnO₄, HSE06's diffusivity (a geometric mean of eight cells) was off from four measured ones by a factor of 12 (from the logarithms' root mean square), within the bar of 30, being about 12 times too low at 100 °C and 19 times too high at 400. Its activation energy was 54% (0.44 eV) over the slope through those four, which misses the bar of 25%, and the other methods' were 46 to 68% over. The search was widened after the first comparison, in which HSE06 had a factor of 14 and 61%. The four are from one study, by way of a later paper's figure, of films rich in H whose ratio we took to be 1:1:1, and don't lie on one line: deuterium's slope up to 200 °C is 0.89 eV, and H's from 300 °C is 1.29. In crystalline ZnO, where we set no bar as measured slopes disagree, HSE06's diffusivity at 300 °C was about 85 times two measured ones, which traps may lower. Models of films' anneals and transistors' drift that were built on like calculations have missed their tests against measurements.", "cell": {"atoms": "In36 Ga18 Zn18 O99", "side_Å": 13.11, "film's_density_g/cm³": 6.1}, "site": "cell 7, site 160, an O that was chosen at random, apart from its cell's others", "charges": [{"charge": "+1", "start": {"hydrogen_is": "a hydroxyl", "hydrogen": [{"nearest_O_Å": 0.981, "next_O_Å": 2.0, "between_those_O_Å": 2.93, "nearest_O's_metals": "Ga at 1.88 Å (4 O), Ga at 1.92 Å (5 O)", "Bader_charge_e": 0.63}]}, "search": "38 relaxations at neighbouring places, 61 NEBs and 79 saddles", "hops": [{"hop": "the proton moves to another O", "saddles_on_the_way": 2, "at_the_highest": "a rearrangement on the way", "H_moves_Å": [1.88], "film's_change": {"furthest_move": "Ga by 1.40 Å", "move_over_0.5_Å": "1 Ga and 1 O", "bonds_broken": "1 Ga–O", "bonds_made": "1 Ga–O"}, "saddle": {"its_unstable_mode_moves_most": "Ga", "hydrogen": [{"nearest_O_Å": 1.005, "next_O_Å": 1.61, "between_those_O_Å": 2.54, "nearest_O's_metals": "Ga at 1.82 Å (3 O), In at 2.15 Å (5 O)", "Bader_charge_e": 0.63}], "atoms_within_3.5_Å_of_the_moving_H_xyz": "H 0.00 0.00 0.00; O -0.81 0.41 -0.42; O 1.58 -0.01 0.32; Ga 1.72 0.22 -1.49; Ga -2.10 -0.72 -1.02; In -1.37 1.96 0.97; O 0.99 -1.39 -2.02; Zn 1.67 1.20 1.86; O -1.63 -1.93 1.21; Zn 1.97 -1.64 1.24; O 1.05 1.77 -2.29; O 0.00 1.88 2.50; O -2.86 0.66 1.75; O 1.76 -0.56 2.97", "imaginary_wavenumber_cm⁻¹": 130}, "end": {"hydrogen_is": "a hydroxyl", "hydrogen": [{"nearest_O_Å": 1.005, "next_O_Å": 1.58, "between_those_O_Å": 2.55, "nearest_O's_metals": "Ga at 1.85 Å (4 O), In at 2.14 Å (5 O)", "Bader_charge_e": 0.62}]}, "end_over_the_start_eV": {"r²SCAN": 0.24, "HSE06": 0.23, "DD-PBE0": 0.24, "HISS": 0.31, "HSE06, relaxed": 0.2}, "barrier_eV": {"r²SCAN": 0.71, "HSE06": 0.71, "DD-PBE0": 0.72, "HISS": 0.76, "HSE06, relaxed": 0.7}, "barrier's_range_across_methods": {"eV": 0.06, "percent_of_their_mean": 8}, "zero-point_change_eV": -0.01, "rates": {"100 °C": {"prefactor_THz": 2.4, "log10_of_the_rate_per_second": {"r²SCAN": 2.8, "HSE06": 2.8, "DD-PBE0": 2.7, "HISS": 2.1, "HSE06, relaxed": 2.9}, "range_in_decades": 0.8, "H's_rate_over_D's": 1.1}, "250 °C": {"prefactor_THz": 2.2, "log10_of_the_rate_per_second": {"r²SCAN": 5.5, "HSE06": 5.5, "DD-PBE0": 5.4, "HISS": 5.0, "HSE06, relaxed": 5.6}, "range_in_decades": 0.6, "H's_rate_over_D's": 1.1}, "400 °C": {"prefactor_THz": 2.0, "log10_of_the_rate_per_second": {"r²SCAN": 7.0, "HSE06": 7.0, "DD-PBE0": 6.9, "HISS": 6.6, "HSE06, relaxed": 7.0}, "range_in_decades": 0.4, "H's_rate_over_D's": 1.1}}}, {"hop": "the proton moves to another O", "saddles_on_the_way": 1, "H_moves_Å": [2.67], "film's_change": {"furthest_move": "Ga by 0.73 Å", "move_over_0.5_Å": "1 Ga and 1 O", "bonds_broken": "1 Ga–O", "bonds_made": "1 Ga–O"}, "saddle": {"its_unstable_mode_moves_most": "H", "hydrogen": [{"nearest_O_Å": 1.166, "next_O_Å": 1.31, "between_those_O_Å": 2.44, "nearest_O's_metals": "Ga at 1.84 Å (4 O), Ga at 1.88 Å (5 O)", "Bader_charge_e": 0.61}], "atoms_within_3.5_Å_of_the_moving_H_xyz": "H 0.00 0.00 0.00; O 1.11 0.06 0.34; O -1.29 0.24 -0.08; Ga 0.57 1.40 1.48; In -1.89 -1.40 -1.28; Ga 2.36 -1.25 0.87; O -0.46 0.52 2.74; O -1.37 -2.38 0.78; In -1.95 -0.70 2.01; O 0.33 2.84 0.47; In -2.17 1.68 -1.55; O 2.28 -2.10 -0.83; Ga 1.34 -1.78 -2.32; O 0.97 -0.10 -3.12; O -0.41 -2.44 -2.23; Ga 1.08 1.77 -2.81", "imaginary_wavenumber_cm⁻¹": 851}, "end": {"hydrogen_is": "a hydroxyl", "hydrogen": [{"nearest_O_Å": 0.996, "next_O_Å": 1.74, "between_those_O_Å": 2.71, "nearest_O's_metals": "In at 2.16 Å (5 O), In at 2.25 Å (6 O), In at 2.48 Å (5 O)", "Bader_charge_e": 0.6}]}, "end_over_the_start_eV": {"r²SCAN": 0.49, "HSE06": 0.53, "DD-PBE0": 0.53, "HISS": 0.59, "HSE06, relaxed": 0.52}, "barrier_eV": {"r²SCAN": 0.76, "HSE06": 0.82, "DD-PBE0": 0.84, "HISS": 0.96, "HSE06, relaxed": 0.82}, "barrier's_range_across_methods": {"eV": 0.2, "percent_of_their_mean": 24}, "zero-point_change_eV": -0.12, "rates": {"100 °C": {"prefactor_THz": 530.0, "log10_of_the_rate_per_second": {"r²SCAN": 4.5, "HSE06": 3.7, "DD-PBE0": 3.4, "HISS": 1.8, "HSE06, relaxed": 3.6}, "range_in_decades": 2.7, "H's_rate_over_D's": 4.2}, "250 °C": {"prefactor_THz": 160.0, "log10_of_the_rate_per_second": {"r²SCAN": 6.9, "HSE06": 6.3, "DD-PBE0": 6.1, "HISS": 5.0, "HSE06, relaxed": 6.3}, "range_in_decades": 1.9, "H's_rate_over_D's": 2.8}, "400 °C": {"prefactor_THz": 88.0, "log10_of_the_rate_per_second": {"r²SCAN": 8.3, "HSE06": 7.8, "DD-PBE0": 7.7, "HISS": 6.8, "HSE06, relaxed": 7.8}, "range_in_decades": 1.5, "H's_rate_over_D's": 2.3}}}, {"hop": "the proton moves to another O", "saddles_on_the_way": 1, "H_moves_Å": [2.85], "film's_change": {"furthest_move": "O by 0.73 Å", "move_over_0.5_Å": "1 O"}, "saddle": {"its_unstable_mode_moves_most": "H", "hydrogen": [{"nearest_O_Å": 1.134, "next_O_Å": 1.34, "between_those_O_Å": 2.46, "nearest_O's_metals": "Ga at 1.89 Å (4 O), Ga at 1.90 Å (4 O), Zn at 2.12 Å (5 O)", "Bader_charge_e": 0.62}], "atoms_within_3.5_Å_of_the_moving_H_xyz": "H 0.00 0.00 0.00; O 0.06 0.51 1.01; O -0.11 -0.86 -1.03; Ga -1.88 -0.41 -0.89; Ga 1.74 -0.31 1.35; O -1.61 1.37 -1.10; O 0.81 -1.95 1.28; Zn -0.94 -0.97 2.14; O -2.30 -1.12 0.80; Ga 0.54 -2.57 -0.69; Ga -0.86 1.99 1.74; O 1.18 2.55 -0.48; O 3.06 0.11 0.16; In -0.08 2.48 -2.12", "imaginary_wavenumber_cm⁻¹": 572}, "end": {"hydrogen_is": "a hydroxyl", "hydrogen": [{"nearest_O_Å": 1.025, "next_O_Å": 1.55, "between_those_O_Å": 2.55, "nearest_O's_metals": "Ga at 1.93 Å (4 O), Ga at 1.93 Å (4 O), Zn at 2.16 Å (5 O)", "Bader_charge_e": 0.64}]}, "end_over_the_start_eV": {"r²SCAN": 0.36, "HSE06": 0.44, "DD-PBE0": 0.46, "HISS": 0.57, "HSE06, relaxed": 0.44}, "barrier_eV": {"r²SCAN": 0.79, "HSE06": 0.8, "DD-PBE0": 0.81, "HISS": 0.86, "HSE06, relaxed": 0.81}, "barrier's_range_across_methods": {"eV": 0.08, "percent_of_their_mean": 10}, "zero-point_change_eV": -0.08, "rates": {"100 °C": {"prefactor_THz": 85.0, "log10_of_the_rate_per_second": {"r²SCAN": 3.3, "HSE06": 3.2, "DD-PBE0": 3.0, "HISS": 2.3, "HSE06, relaxed": 3.0}, "range_in_decades": 1.1, "H's_rate_over_D's": 2.9}, "250 °C": {"prefactor_THz": 37.0, "log10_of_the_rate_per_second": {"r²SCAN": 6.0, "HSE06": 5.9, "DD-PBE0": 5.8, "HISS": 5.2, "HSE06, relaxed": 5.8}, "range_in_decades": 0.8, "H's_rate_over_D's": 2.2}, "400 °C": {"prefactor_THz": 23.0, "log10_of_the_rate_per_second": {"r²SCAN": 7.5, "HSE06": 7.4, "DD-PBE0": 7.3, "HISS": 6.9, "HSE06, relaxed": 7.3}, "range_in_decades": 0.6, "H's_rate_over_D's": 1.9}}}], "notes": ["It also shifts to and from a neighbouring place, over less than 0.2 eV and with too low a barrier back to count as a hop."]}, {"charge": "−1", "start": {"hydrogen_is": "H on metal", "hydrogen": [{"nearest_O_Å": 2.483, "its_metals": "Ga at 1.69 Å (4 O), Ga at 1.71 Å (4 O)", "Bader_charge_e": -0.47}]}, "search": "22 relaxations at neighbouring places, 16 NEBs and 21 saddles", "ionising": "It can give electrons to the conduction band, as it becomes a hydroxyl. In r²SCAN the lowest such way found has its top 1.19 eV over the start. That is only an upper bound, and has no rate, since the band lies well over its true edge at this k-point.", "hops": [{"hop": "H moves among the metals", "saddles_on_the_way": 2, "H_moves_Å": [4.28], "film's_change": {"furthest_move": "O by 1.74 Å", "move_over_0.5_Å": "3 O, 2 Ga and 1 Zn", "bonds_broken": "2 In–O, 1 Ga–O and 1 Zn–O", "bonds_made": "1 Ga–O"}, "saddle": {"its_unstable_mode_moves_most": "O", "hydrogen": [{"nearest_O_Å": 2.251, "its_metals": "Ga at 1.60 Å (4 O), Ga at 1.93 Å (4 O)", "Bader_charge_e": -0.45}], "moving_O's_metals": "Ga at 1.82 Å (4 O), Ga at 1.86 Å (4 O)", "atoms_within_3.5_Å_of_the_moving_O_xyz": "O 0.00 0.00 0.00; Ga -0.18 1.03 -1.49; Ga -1.11 0.53 1.40; H -0.47 -1.25 1.81; Ga 1.03 -1.72 1.54; Ga 0.07 -2.14 -1.61; O -0.32 -0.56 -2.61; O -0.90 2.33 1.15; O 0.97 -2.66 -0.14; O -2.83 -0.02 0.68; O 1.12 2.33 -1.44; O -1.71 2.07 -1.79", "imaginary_wavenumber_cm⁻¹": 65}, "end": {"hydrogen_is": "H on metal", "hydrogen": [{"nearest_O_Å": 2.505, "its_metals": "Zn at 1.61 Å (3 O), In at 1.95 Å (5 O)", "Bader_charge_e": -0.4}]}, "end_over_the_start_eV": {"r²SCAN": -0.34, "HSE06": -0.45, "DD-PBE0": -0.47, "HISS": -0.59, "HSE06, relaxed": -0.45}, "barrier_eV": {"r²SCAN": 0.76, "HSE06": 0.67, "DD-PBE0": 0.67, "HISS": 0.64, "HSE06, relaxed": 0.69}, "barrier's_range_across_methods": {"eV": 0.12, "percent_of_their_mean": 17}, "zero-point_change_eV": 0.02, "rates": {"100 °C": {"prefactor_THz": 0.27, "log10_of_the_rate_per_second": {"r²SCAN": 1.2, "HSE06": 2.4, "DD-PBE0": 2.4, "HISS": 2.8, "HSE06, relaxed": 2.1}, "range_in_decades": 1.6, "H's_rate_over_D's": 1.0}, "250 °C": {"prefactor_THz": 0.29, "log10_of_the_rate_per_second": {"r²SCAN": 4.2, "HSE06": 5.0, "DD-PBE0": 5.0, "HISS": 5.3, "HSE06, relaxed": 4.8}, "range_in_decades": 1.1, "H's_rate_over_D's": 1.0}, "400 °C": {"prefactor_THz": 0.31, "log10_of_the_rate_per_second": {"r²SCAN": 5.8, "HSE06": 6.5, "DD-PBE0": 6.5, "HISS": 6.7, "HSE06, relaxed": 6.3}, "range_in_decades": 0.9, "H's_rate_over_D's": 1.0}}}, {"hop": "H moves among the metals", "saddles_on_the_way": 3, "H_moves_Å": [3.86], "film's_change": {"furthest_move": "O by 1.64 Å", "move_over_0.5_Å": "4 O and 1 Ga", "bonds_broken": "2 In–O, 1 Ga–O and 1 Zn–O", "bonds_made": "2 Ga–O"}, "saddle": {"its_unstable_mode_moves_most": "H", "hydrogen": [{"nearest_O_Å": 2.523, "its_metals": "Zn at 1.56 Å (3 O)", "Bader_charge_e": -0.41}], "atoms_within_3.5_Å_of_the_moving_H_xyz": "H 0.00 0.00 0.00; Zn 1.25 0.69 0.64; Ga -1.30 -1.09 1.63; Zn 0.50 -2.45 -0.06; O 0.43 -1.70 1.81; O -2.42 0.36 0.83; O -1.53 -2.16 0.05; O 0.34 1.02 -2.48; O 1.56 2.47 -0.11; Ga -2.53 1.45 -0.80; O 2.96 -0.33 0.84; O -1.24 2.72 -0.90; O 0.99 -2.32 -1.99; Ga 0.81 2.63 -1.74; O 1.10 1.70 2.56; Ga -2.39 -1.72 -1.45; O -2.64 0.03 -2.03", "imaginary_wavenumber_cm⁻¹": 84}, "end": {"hydrogen_is": "H on metal", "hydrogen": [{"nearest_O_Å": 2.506, "its_metals": "Zn at 1.75 Å (4 O), Zn at 1.76 Å (4 O)", "Bader_charge_e": -0.48}]}, "end_over_the_start_eV": {"r²SCAN": 0.55, "HSE06": 0.39, "DD-PBE0": 0.37, "HISS": 0.23, "HSE06, relaxed": 0.4}, "barrier_eV": {"r²SCAN": 0.93, "HSE06": 0.88, "DD-PBE0": 0.88, "HISS": 0.81, "HSE06, relaxed": 0.89}, "barrier's_range_across_methods": {"eV": 0.12, "percent_of_their_mean": 14}, "zero-point_change_eV": -0.04, "other_saddles_that_slow_it": [{"over_r²SCAN's_highest_eV": {"r²SCAN": -0.12, "HSE06": -0.12, "DD-PBE0": -0.12, "HISS": -0.1}, "imaginary_wavenumber_cm⁻¹": 33, "zero-point_change_eV": -0.01, "prefactor_THz": {"100 °C": 8.7, "250 °C": 9.0, "400 °C": 9.1}}], "rates": {"100 °C": {"prefactor_THz": 89.0, "log10_of_the_rate_per_second": {"r²SCAN": 1.3, "HSE06": 1.9, "DD-PBE0": 2.0, "HISS": 2.9, "HSE06, relaxed": 1.9}, "range_in_decades": 1.6, "H's_rate_over_D's": 1.3}, "250 °C": {"prefactor_THz": 81.0, "log10_of_the_rate_per_second": {"r²SCAN": 4.7, "HSE06": 5.2, "DD-PBE0": 5.2, "HISS": 5.8, "HSE06, relaxed": 5.2}, "range_in_decades": 1.1, "H's_rate_over_D's": 1.1}, "400 °C": {"prefactor_THz": 79.0, "log10_of_the_rate_per_second": {"r²SCAN": 6.6, "HSE06": 7.0, "DD-PBE0": 7.0, "HISS": 7.4, "HSE06, relaxed": 6.9}, "range_in_decades": 0.8, "H's_rate_over_D's": 1.1}}, "notes": ["Its rates, and H's over D's (in r²SCAN), count the other saddle given too, while the barrier and the prefactor beside them are those of r²SCAN's highest alone. A height over it is from single points at both saddles, as the search left them, with spin tested only at a narrow gap. Relaxed HSE06 takes HSE06's."]}, {"hop": "from H on metal to a hydroxyl", "saddles_on_the_way": 2, "H_moves_Å": [2.34], "film's_change": {"furthest_move": "O by 1.40 Å", "move_over_0.5_Å": "9 O, 2 Ga and 1 Zn", "bonds_broken": "1 In–O and 3 Ga–O", "bonds_made": "3 In–O and 3 Ga–O"}, "saddle": {"its_unstable_mode_moves_most": "H", "hydrogen": [{"nearest_O_Å": 1.456, "its_metals": "Ga at 1.72 Å (3 O), Ga at 1.88 Å (4 O)", "Bader_charge_e": -0.15}], "atoms_within_3.5_Å_of_the_moving_H_xyz": "H 0.00 0.00 0.00; O -0.94 0.15 1.10; Ga -0.41 1.08 -1.28; Ga 1.54 -0.92 -0.58; O 1.97 -0.22 1.34; Zn 0.24 0.76 2.41; O 0.93 -2.52 0.33; O -2.27 0.68 -1.48; O 1.06 2.24 1.33; In -2.78 -0.44 0.53; O 0.13 0.57 -2.96; O -2.16 -2.09 -0.78; O -0.32 2.88 -1.13; O 1.41 -1.77 -2.30; Ga -0.70 -3.17 -0.33; Ga 2.73 1.52 1.37", "imaginary_wavenumber_cm⁻¹": 1134}, "end": {"hydrogen_is": "a hydroxyl", "hydrogen": [{"nearest_O_Å": 0.978, "next_O_Å": 2.4, "between_those_O_Å": 2.88, "nearest_O's_metals": "Zn at 1.92 Å (5 O), In at 2.08 Å (5 O)", "Bader_charge_e": 0.52}], "trapped_electrons": {"of_the_highest_filled_level": "Ga with 3 O has 17% (and gains 0.68 e), Ga with 4 O has 14% (and gains 0.55 e)", "closest_of_those_metals": "Ga–Ga at 2.58 Å, against 3.25 in the perfect film"}}, "end_over_the_start_eV": {"r²SCAN": 0.4, "HSE06": 0.4, "DD-PBE0": 0.41, "HISS": 0.53, "HSE06, relaxed": 0.43}, "barrier_eV": {"r²SCAN": 1.42, "HSE06": 1.51, "DD-PBE0": 1.54, "HISS": 1.71, "HSE06, relaxed": 1.54}, "barrier's_range_across_methods": {"eV": 0.29, "percent_of_their_mean": 19}, "zero-point_change_eV": -0.09, "rates": {"100 °C": {"prefactor_THz": 34.0, "log10_of_the_rate_per_second": {"r²SCAN": -5.7, "HSE06": -6.9, "DD-PBE0": -7.2, "HISS": -9.6, "HSE06, relaxed": -7.3}, "range_in_decades": 3.9, "H's_rate_over_D's": 3.3}, "250 °C": {"prefactor_THz": 13.0, "log10_of_the_rate_per_second": {"r²SCAN": -0.6, "HSE06": -1.5, "DD-PBE0": -1.7, "HISS": -3.4, "HSE06, relaxed": -1.8}, "range_in_decades": 2.8, "H's_rate_over_D's": 2.1}, "400 °C": {"prefactor_THz": 8.5, "log10_of_the_rate_per_second": {"r²SCAN": 2.3, "HSE06": 1.6, "DD-PBE0": 1.4, "HISS": 0.1, "HSE06, relaxed": 1.4}, "range_in_decades": 2.2, "H's_rate_over_D's": 1.8}}}]}], "note_on_the_runs": "A run of rough relaxations has up to four, with the time of all and the steps of the longest.", "run_times": ["rough r²SCAN relaxations of a search, in our DFT code, 17 runs (172 atoms): 76 to 629 s each on 8 vCPUs (AMD EPYC, Intel Xeon).", "rough r²SCAN bands, with their saddles and descents, in our DFT code, 77 runs (172 atoms): 236 to 2,585 s each on 8 vCPUs (AMD EPYC, Intel Xeon).", "r²SCAN saddle search and single point, in our DFT code, 7 runs (172 atoms): 203 to 591 s each on 8 vCPUs (AMD EPYC).", "single points in HSE06, DD-PBE0, HISS, with the search for lower states, in our DFT code, 8 runs (172 atoms): 39 to 155 s each on one H200.", "HSE06 saddle search and single point, in our DFT code, 5 runs (172 atoms): 28 to 42 s each on one H200.", "r²SCAN relaxation and single point, in our DFT code, 6 runs (172 atoms): 214 to 377 s each on 8 vCPUs (AMD EPYC, Intel Xeon).", "HSE06 relaxation and single point, in our DFT code, 5 runs (172 atoms): 23 to 29 s each on one H200.", "the whole cell's rough r²SCAN force constants, by finite differences, in our DFT code, 7 runs (172 atoms): 186 to 221 s each on one H200.", "single points in HSE06, DD-PBE0, HISS, with the search for lower states, in our DFT code, 4 runs (172 atoms): 41 to 47 s each on one H100.", "HSE06 saddle search and single point, in our DFT code (172 atoms): 31 s on one H100.", "HSE06 relaxation and single point, in our DFT code (172 atoms): 30 s on one H100.", "the whole cell's rough r²SCAN force constants, by finite differences, in our DFT code, 2 runs (172 atoms): 195 to 210 s each on one H100.", "single points in r²SCAN, HSE06, DD-PBE0, HISS, with the search for lower states, in our DFT code, 3 runs (172 atoms): 44 to 116 s each on one H100."]}